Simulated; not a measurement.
{"formula": "Zr3Al3C5", "space_group": "P6_3/mmc", "property": "dilute substitutional solute", "of": {"solute": "Au"}, "method": {"name": "r²SCAN supercell, relaxed in a fixed cell and corrected for its strain", "program": "dft", "known_error": "In pure non-magnetic metals, plain r²SCAN missed 22 measured heats of solution by 0.13 eV on average and up to 0.5, 32 changes of volume by 0.6 Å³ and up to 3.8, with transition metals' the worst, and 18 bindings with a vacancy by 0.07 eV and up to 0.2, and all three heats at saturation were 0.3 to 0.7 eV too high; no compound was checked."}, "notes": ["One atom of Au took the place of one of C or Al or Zr in a supercell of 154 atoms that repeats every 8.9 Å, and the atoms were relaxed in the fixed cell. Each of seven unlike sites was calculated.", "An element's sites are numbered in the order in which the structure lists them."], "structure": {"cell": {"a": 3.348, "c": 27.638}, "sites": [["Zr", "2a", 0, 0, 0], ["Zr", "4f", "1/3", "2/3", 0.5955], ["Al", "2b", 0, 0, 0.25], ["Al", "4f", "1/3", "2/3", 0.1774], ["C", "2c", "1/3", "2/3", 0.25], ["C", "4e", 0, 0, 0.1525], ["C", "4f", "1/3", "2/3", 0.0502]], "relaxed_in": "r²SCAN", "starting_structure": "a calculated one from the Materials Project"}, "values": {"replaces": "C", "site": ["C", "4e", 0, 0, 0.1525], "heat_of_solution_from_its_element_eV": 2.79, "chemical_potential_of_the_replaced_atom_for_that_heat_from_its_element_eV": -0.48, "replaces_at_saturation": "Al", "site_at_saturation": ["Al", "4f", "1/3", "2/3", 0.1774], "heat_of_solution_at_saturation_eV": 3.36, "change_of_volume_Å3_per_solute_atom": 16.4}, "ground_state": {"method": "r²SCAN", "program": "dft", "energy_above_hull_meV_per_atom": 0, "magnetic_order": "none"}, "notes_on_the_results": {"notes": ["Its heat of solution on C2 is 2.79 eV, counted from fcc Au (space group Fm-3m). That is for the growth of the host that favours the solute most, with a chemical potential, counted from the element at 0 K, of −0.48 eV for C, in equilibrium with solid Zr₄Al₃C₆ from the Materials Project and solid ZrAl₃ from the Materials Project. The heat would be 2.92 eV on Al2, 3.79 eV on C3, 4.00 eV on Zr2, 4.43 eV on Al1, 4.90 eV on C1 and 5.59 eV on Zr1, in the growth that favours each. So those differences needn't be site preferences. The Au prefers the site of C2 to that of Al2 by 0.44 eV where the host is grown poorest in C, the site of Al2 to that of C2 by 0.35 eV where it is poorest in Al, and the site of Al2 to that of C2 by 0.28 eV where it is poorest in Zr. At saturation the heat on Al2 is 3.36 eV, with chemical potentials, counted from the elements at 0 K, of −0.45 eV for Au and −0.50 eV for Al, in equilibrium with elemental C, solid Zr₄Al₃C₆ from the Materials Project and solid AuAl₂ from the Materials Project. The higher the heat at saturation, the less dissolves.", "With the Au on C2, relaxing moves the nearest atoms: 3 Al by 0.43 Å outwards. The Au ends 0.26 Å off the site, and as nearest neighbours has 4 Al at 2.41 to 2.65 Å and 3 Zr at 2.79 Å. By the cell's stress and the host's bulk modulus, each atom of Au would swell the crystal by 16.4 Å³, or 134% of a mean atom's volume. For the fixed cell's strain, 0.06 eV has been taken off its energy there. For a large misfit, larger cells changed the heats by up to 0.2 eV in our three tests, and may change them by more. This state has no moments, and no run started with one on the solute.", "On Al2 the Au would change the volume by +6.4 Å³, and has 4 C at 2.23 to 2.26 Å. On C3 it would change the volume by +17.4 Å³, and has 6 Zr at 2.57 to 2.62 Å. On Zr2 it would change the volume by +3.8 Å³, ends 0.51 Å off the site, and has 3 C at 2.22 Å. On Al1 it would change the volume by +7.7 Å³, and has 3 C at 2.16 Å.", "No site between the atoms was calculated. Each cell was relaxed again after the Au had been pushed 0.3 Å off its place, so that no symmetry could hold it. That lowered the cell's energy by 1.42 eV for the lone Au on C1 and 0.24 eV for the lone Au on Zr1, and the results above are for those forms. A lower form may still have been missed. Zero-point motion and the entropy of vibrations are left out."]}, "run_times": {"this_property": ["Choice of a supercell, 2 runs: 1 to 2 s each on 16 vCPUs (AMD EPYC).", "r²SCAN single point (22 atoms, 1,029 k-points): 69 s on 16 vCPUs (AMD EPYC).", "r²SCAN single point, 27 runs: from 44 s (154 atoms, 9 k-points, spin-polarised) to 16 min (154 atoms, 147 k-points) on 16 vCPUs (AMD EPYC), summing to 2.1 h.", "r²SCAN relaxation in a fixed cell, 23 runs (154 atoms, 9 k-points): from 37 s (5 steps) to 3.0 min (11 steps) on 16 vCPUs (AMD EPYC), summing to 34 min.", "Together these used 43 vCPU-hours.", "Its runs, timed or not, include those on the perfect crystal, but not any shared ones behind its elements' energies and its competing phases."]}}